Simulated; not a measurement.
{"formula": "Ho2O2Se", "space_group": "P-3m1", "property": "elastic stiffness", "method": {"name": "r²SCAN, from the stresses under strains of about 1% with the atoms relaxed, at 0 K", "program": "our DFT code", "known_error": "In our tests of r²SCAN on semiconductors and insulators without moments, the bulk modulus was typically 6% from the measured one (167 crystals), and the shear modulus 4%, mostly too high (57)."}, "notes": ["The constants are the independent ones, in Voigt's notation, with x along a and y in the plane of a and b.", "The first three moduli are a polycrystal's, as Hill's means of Reuss's and Voigt's bounds, and they give the sound speeds and the Debye temperature. The hydrostatic bulk modulus is a single crystal's, in the limit of zero pressure. The minimum conductivity is Cahill's estimate of what vibrations alone would carry in the same solid fully disordered, at high temperature, and isn't the crystal's.", "An elastically stable crystal can still have unstable vibrations.", "With 4f held in the core, any softening from those electrons' order or their response to a strain is left out. In our tests on 19 such crystals of trivalent lanthanides, eight of them elements, the bulk modulus was typically 4% from the measured one.", "The remaining notes are on the crystal's structure and ground state.", "Ho is calculated as trivalent, with its 4f electrons held in the core, so their moment and levels are left out. Its PAW file is pslibrary's, regenerated with an added f projector that was set by agreement with VASP.", "The gap in r²SCAN is usually too narrow, but the 4f levels that are left out, above all Pr's and Tb's, can really lie inside a wide gap, and make the real one narrower still."], "structure": {"cell": {"a": 3.8, "c": 6.754}, "sites": [["Ho", "2d", "1/3", "2/3", 0.2915], ["O", "2d", "1/3", "2/3", 0.6253], ["Se", "1a", 0, 0, 0]], "relaxed_in": "r²SCAN", "starting_structure": "a measured one from the Crystallography Open Database"}, "values": {"bulk_modulus_GPa": 125, "shear_modulus_GPa": 71.3, "young_modulus_GPa": 180, "poisson_ratio": 0.26, "elastically_stable": true, "elastic_constants_GPa": {"C11": 211, "C12": 88.3, "C13": 77.1, "C33": 219, "C44": 82.9, "C14": 1.8}, "density_g_per_cm3": 8.67, "hydrostatic_bulk_modulus_GPa": 125, "bulk_modulus_bounds_GPa": [125, 125], "shear_modulus_bounds_GPa": [70.6, 72.0], "universal_anisotropy_index": 0.09, "bulk_over_shear_modulus": 1.75, "young_moduli_along_x_y_z_GPa": [163, 163, 180], "linear_compressibilities_along_x_y_z_per_TPa": [2.65, 2.65, 2.7], "longitudinal_sound_speed_km_per_s": 5.04, "transverse_sound_speed_km_per_s": 2.87, "mean_sound_speed_km_per_s": 3.19, "debye_temperature_K": 370, "minimum_lattice_thermal_conductivity_W_per_m_K": 0.91}, "ground_state": {"method": "r²SCAN", "program": "our DFT code", "energy_above_hull_meV_per_atom": 0, "magnetic_order_without_4f_moments": "none"}, "notes_on_the_results": {"notes": ["The remaining notes are on the crystal's structure and ground state.", "An estimate puts this formula's other structure higher. It rests on a stored DFT result in VASP's r²SCAN+rVV10, shifted by a fit to the scale of our DFT code's r²SCAN. Only the shift depends on a structure that a learned potential relaxed."]}, "run_times": {"this_property": ["Our DFT code, r²SCAN relaxation in a fixed cell for the elastic constants, 4 runs (5 atoms, 243 k-points, 4 steps): 19 to 34 s each on 4 vCPUs (AMD EPYC), summing to 93 s."]}}